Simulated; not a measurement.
{"material": "amorphous Zr₅₄W₂₈Al₁₈", "nominal_atomic_percent": {"Al": 18.0, "W": 28.0, "Zr": 54.0}, "how_its_cells_were_made": "The learned potential PET-MAD-S 1.6 cooled 6 melts of about 100 atoms (starting temperature 2700 to 3000 K) at 30 to 33 K/ps, with its pressure corrected to DFT's, to 45% of their starting temperature, and then to 300 K in a few ps. VASP, in r²SCAN at one k-point, without spin, then relaxed each glass's atoms and volume at 0 K. So fast a quench leaves more disorder than a real glass has, and the composition may really crystallise or unmix.", "cell": "Number 3 of 6. One cell's values scatter about the glass's.", "atoms_in_the_cell": {"Al": 18, "W": 28, "Zr": 54}, "structure": {"method": "A learned potential's quench, relaxed in r²SCAN by VASP.", "cubic_cell_side_angstrom": 12.562, "positions_angstrom": {"Al": [[1.71, 1.72, 0.73], [2.55, 1.46, 5.19], [6.73, 2.31, 7.07], [6.02, 3.84, 11.31], [0.84, 8.64, 10.36], [2.56, 1.04, 7.84], [11.19, 11.7, 2.24], [10.88, 5.94, 8.73], [0.13, 0.64, 9.14], [2.22, 7.74, 7.89], [7.75, 6.56, 8.03], [3.42, 10.89, 5.0], [1.95, 3.26, 9.0], [2.56, 1.11, 10.89], [1.25, 11.6, 1.32], [4.02, 9.71, 7.19], [12.31, 0.11, 11.82], [6.42, 3.19, 1.66]], "W": [[7.54, 2.21, 9.68], [2.86, 6.8, 11.97], [6.12, 10.11, 5.56], [2.1, 9.16, 0.24], [6.13, 10.45, 10.9], [11.63, 11.44, 6.97], [11.29, 3.45, 6.04], [0.15, 1.35, 6.54], [2.81, 6.17, 5.54], [9.72, 7.23, 3.15], [12.02, 10.04, 12.42], [2.95, 9.89, 2.65], [4.49, 1.99, 0.33], [5.97, 0.62, 2.13], [11.05, 4.58, 11.21], [0.27, 2.75, 11.1], [5.46, 10.75, 3.09], [1.65, 11.1, 10.91], [8.79, 2.94, 5.32], [9.48, 8.47, 8.49], [7.01, 4.84, 6.02], [11.82, 3.24, 8.65], [10.56, 5.81, 0.99], [0.2, 7.21, 0.37], [4.32, 8.42, 4.36], [6.19, 4.55, 8.57], [9.97, 9.02, 1.29], [6.78, 12.48, 8.35]], "Zr": [[9.99, 5.94, 5.89], [8.46, 5.56, 10.56], [1.54, 10.84, 7.93], [11.31, 10.66, 9.77], [1.55, 8.69, 5.24], [3.58, 5.54, 9.05], [4.05, 11.5, 0.06], [5.8, 2.53, 4.33], [8.68, 1.4, 2.49], [7.89, 7.98, 5.65], [0.76, 5.24, 7.11], [7.89, 6.64, 0.72], [7.41, 0.3, 5.05], [4.84, 0.12, 6.5], [0.1, 9.16, 2.47], [3.69, 9.0, 10.15], [3.37, 0.31, 2.83], [0.81, 5.77, 10.18], [8.01, 4.96, 3.35], [11.19, 2.14, 0.84], [11.98, 8.33, 7.64], [4.87, 8.49, 0.75], [2.47, 6.89, 2.43], [8.57, 11.53, 9.75], [10.83, 7.67, 11.05], [1.32, 4.02, 4.54], [7.14, 10.56, 0.89], [12.3, 6.46, 3.79], [10.14, 1.7, 10.56], [5.11, 7.0, 6.89], [9.61, 11.7, 12.47], [0.34, 1.68, 3.29], [8.99, 3.89, 8.15], [8.91, 10.74, 6.73], [5.75, 6.83, 10.65], [3.97, 3.71, 6.6], [5.01, 5.47, 0.9], [0.7, 11.57, 4.52], [4.2, 11.8, 9.46], [10.76, 3.93, 3.29], [3.41, 3.32, 2.52], [8.72, 3.53, 0.12], [10.51, 0.47, 4.79], [8.31, 8.85, 11.18], [5.0, 5.58, 3.99], [6.76, 0.8, 11.82], [4.76, 2.23, 9.33], [2.95, 3.97, 11.71], [0.57, 4.49, 1.17], [6.91, 8.11, 2.98], [8.56, 10.65, 3.45], [9.65, 1.11, 7.59], [6.68, 9.38, 8.38], [10.83, 9.28, 4.87]]}}, "density": {"method": "The volume that VASP's r²SCAN gave after the learned potential's quench.", "known_error": "Against 31 measured amorphous metals it was 3% high on average, and its root-mean-square error in a change was 9%.", "g_per_cm3": 8.85}, "resistivity": {"method": "Calculated by the Kubo–Greenwood formula, in r²SCAN without spin, by our plane-wave PAW DFT code, at 500 eV on a shifted 3×3×3 mesh. The formula's delta function is broadened to a half-width of 0.1 eV at 1/e of its height. The conductivity is averaged over the axes. The structure is VASP's relaxed one, with no thermal motion, so the temperature enters only by the Fermi function. Spin–orbit coupling, localisation beyond the cell, and a real sample's impurities, voids and surfaces are left out.", "known_error": "It narrowly missed our bar on 93 measured amorphous metals with under 40% of Mn, Fe and Co. It was about 10% low on average, and the root-mean-square error of the logarithm was 26% (32% among films), against 53% for one constant. By a split made afterwards, the 71 that are based on transition metals give 21% against 28%, with 83% of clearly different pairs in the right order, where our bar is 85%. All ten that measure over 300 µΩ cm came out at 0.4 to 0.7 of that. Only one of the 93 held nitrogen, and none was a boride or phosphide of an early transition metal.", "cautions": ["Some of these results are doubtful; see the notes after them."], "at_300_k_microohm_cm": 163.0, "at_other_broadenings_microohm_cm": {"0.05 eV": 172.0, "0.2 eV": 153.0, "0.4 eV": 148.0}, "notes_on_the_results": {"cautions": ["In this cell, the program found no broadening at which the conductivity is level at 300 K.", "Among the checked alloys that were calculated at 100 to 200 µΩ cm, one constant did as well as this method (22%), so a small difference from another such alloy may not be real."]}}, "density_of_states": {"method": "Our sums over the same levels, in r²SCAN without spin, by our plane-wave PAW DFT code, each broadened by exp(−x²/s²) with s = 0.15 eV, and counting both spins.", "known_error": "It wasn't checked against measurements. A measured Sommerfeld coefficient is larger than the bare one, by the electrons' coupling to vibrations and spins.", "at_the_fermi_level_per_ev_and_atom": 0.88}, "run_times": ["r²SCAN ground state and Kubo–Greenwood sums in our DFT code (100 atoms): 313 s on 16 vCPUs (AMD EPYC)."]}